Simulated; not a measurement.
{"formula": "KYGeS4", "space_group": "P2_1", "property": "Seebeck coefficient against doping and temperature", "of": {"carriers": "holes"}, "method": {"name": "Boltzmann equation at a constant relaxation time, on HSE06's bands with spin–orbit coupling, as our own script fitted them to its levels and r²SCAN's", "program": "The DFT code and BoltzTraP2 26.3.1", "known_error": "In our only tests with gaps over 1 eV in r²SCAN, on three oxides and TiCoSb, whose gaps reach 2.2 eV, it fell short of all 14 measured coefficients, typically by a third."}, "notes": ["BoltzTraP2 interpolated the bands from 391 k-points that symmetry leaves distinct, and misses further points near the edges by about 1 meV.", "Each mass is that of one parabolic band with as many holes and the same conductivity or Seebeck coefficient.", "While one sign of carrier conducts, the coefficient depends on how the relaxation time changes with energy, and not on its length. The second set of values has scattering in proportion to the density of states, which in doped crystals missed measurements by more, nearly always falling short, and sometimes had the wrong sign.", "The highest power factor is sought among the dopings of 10¹⁷ to 10²¹ per cm³ that give the coefficient the carriers' own sign, and leave the Fermi level within 0.5 eV of the gap.", "Doping only moves the Fermi level in the static crystal's bands, which is crude at 10²¹ per cm³. Phonon drag and polarons are left out, and whether the crystal can be so doped or so heated isn't calculated.", "The remaining notes are on the crystal's structure and ground state.", "The gap in r²SCAN+rVV10 is typically 20 to 30% too narrow, by our tests."], "caution": "Some of these results are doubtful; see the notes after them.", "values": {"net_doping_per_cm3": [1e+18, 1e+19, 1e+20, 1e+21], "seebeck_coefficient_microvolt_per_K": {"300 K": [564, 366, 179, 39], "600 K": [648, 450, 255, 89], "900 K": [705, 507, 311, 134]}, "seebeck_coefficient_with_scattering_by_density_of_states_microvolt_per_K": {"300 K": [505, 309, 134, -18], "600 K": [593, 395, 201, 20], "900 K": [644, 445, 248, 61]}, "seebeck_coefficient_by_axis_microvolt_per_K": {"best conducting": {"300 K": [565, 368, 180, 38], "600 K": [648, 450, 254, 86], "900 K": [702, 503, 307, 127]}, "second": {"300 K": [561, 364, 176, 33], "600 K": [648, 450, 255, 101], "900 K": [723, 525, 330, 169]}, "third": {"300 K": [528, 331, 145, 106], "600 K": [660, 463, 277, 158], "900 K": [762, 564, 372, 211]}}, "conductivity_over_relaxation_time_1e18_per_ohm_m_s": {"300 K": [0.033, 0.33, 3.1, 20], "600 K": [0.025, 0.25, 2.4, 16], "900 K": [0.018, 0.18, 1.8, 13]}, "conductivity_over_relaxation_time_by_axis_1e18_per_ohm_m_s": {"best conducting": {"300 K": [0.089, 0.88, 8.4, 53], "600 K": [0.068, 0.68, 6.5, 44], "900 K": [0.048, 0.48, 4.7, 35]}, "second": {"300 K": [0.0084, 0.084, 0.79, 4.6], "600 K": [0.0063, 0.062, 0.59, 4.0], "900 K": [0.0047, 0.046, 0.45, 3.5]}, "third": {"300 K": [0.0027, 0.026, 0.22, 1.3], "600 K": [0.0018, 0.018, 0.16, 1.4], "900 K": [0.0015, 0.015, 0.15, 1.4]}}, "fermi_level_below_the_valence_band_top_eV": {"300 K": [-0.11, -0.05, 0.03, 0.17], "600 K": [-0.27, -0.15, -0.03, 0.14], "900 K": [-0.47, -0.29, -0.11, 0.1]}, "conductivity_mass_in_electron_masses": {"300 K": [0.85, 0.85, 0.9, 1.4], "600 K": [1.1, 1.1, 1.2, 1.7], "900 K": [1.5, 1.6, 1.6, 2.1]}, "seebeck_mass_in_electron_masses": {"300 K": [1.7, 1.7, 1.7, 1.3], "600 K": [1.7, 1.7, 1.6, 1.6], "900 K": [1.7, 1.7, 1.7, 1.7]}, "highest_power_factor_over_relaxation_time_1e10_W_per_m_K2_s": {"300 K": 10, "600 K": 19, "900 K": 25}, "doping_at_that_power_factor_per_cm3": {"300 K": 1e+20, "600 K": 3e+20, "900 K": 5e+20}, "seebeck_coefficient_at_that_power_factor_microvolt_per_K": {"300 K": 158, "600 K": 172, "900 K": 176}, "gap_of_these_bands_eV": 3.45}, "structure": {"cell": {"a": 6.462, "b": 6.639, "c": 8.515, "beta": 107.81}, "sites": [["K", "2a", 0.2393, 0, 0.4375], ["Y", "2a", 0.2698, 0.0158, 0.9476], ["Ge", "2a", 0.2782, 0.4812, 0.1777], ["S", "2a", 0.0667, 0.4173, 0.9247], ["S", "2a", 0.0764, 0.4787, 0.3411], ["S", "2a", 0.4717, 0.7417, 0.7773], ["S", "2a", 0.4859, 0.752, 0.2057]], "relaxed_in": "r²SCAN+rVV10", "starting_structure": "a calculated one from the Materials Project"}, "ground_state": {"method": "r²SCAN+rVV10", "program": "dft", "energy_above_hull_meV_per_atom": 0, "magnetic_order": "none"}, "notes_on_the_results": {"notes": ["The bands are r²SCAN's, corrected by a fit to HSE06's own levels at 36 k-points. Near the edges the fit misses a point that is left out of it by about 3 meV, on average.", "The bands have a gap of 3.45 eV, against a gap of 2.81 eV in r²SCAN with spin–orbit coupling.", "Within 0.3 eV of their top, the valence bands have maxima at Γ (one valley) and at the zone-boundary point k = (0, 0, 0.5) (one valley, 0.17 eV lower). Here k is in the reciprocal axes of the conventional cell. Valleys with a barrier of under 15 meV between them count as one.", "The values without an axis are for grains of all orientations side by side. In so low a symmetry the axes are the conductivity's principal ones, which are found anew at each doping and temperature. It can conduct under 5% as well along the third as it does at best, so the coefficient there is of little use."]}, "run_times": {"this_property": ["r²SCAN single point (14 atoms, 30 k-points): 14 s on 4 vCPUs (AMD EPYC).", "r²SCAN single point (14 atoms, 120 k-points): 9 s on 16 vCPUs (AMD EPYC).", "r²SCAN single point with band energies (14 atoms, 30 k-points, bands at 75 k-points): 16 s on 16 vCPUs (AMD EPYC).", "r²SCAN single point with band energies (14 atoms, 30 k-points, bands at 20 k-points): 19 s on 4 vCPUs (AMD EPYC).", "r²SCAN+SOC single point with band energies, 9 runs (14 atoms, 30 k-points): from 14 s (bands at 4 k-points) to 64 s (bands at 86 k-points) on 16 vCPUs (AMD EPYC), summing to 5.8 min.", "Gaussian-process model of a hybrid's correction to the bands, 3 runs: 4 to 5 s each on 4 vCPUs (Intel Xeon), summing to 13 s.", "HSE06+SOC single point with band energies, 2 runs (14 atoms, 12 k-points, light settings): 3.3 min (bands at 12 k-points) and 4.4 min (bands at 18 k-points) on 16 vCPUs (AMD EPYC).", "BoltzTraP2, band interpolation and Boltzmann transport (14 atoms, 28 bands, 391 irreducible k-points): 8 s on 4 vCPUs (AMD EPYC).", "BoltzTraP2, band interpolation and search for valleys (14 atoms, 28 bands, 391 irreducible k-points): 4 s on 4 vCPUs (Intel Xeon).", "Together these used 3.8 vCPU-hours."]}}